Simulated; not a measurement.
{"formula": "MgZrPd2Zn2", "space_group": "P-3m1", "property": "relaxed structure and formation energy", "method": {"name": "r²SCAN", "program": "dft", "known_error": "On alloys and other crystals with few anions or none in our tests, it missed measured formation enthalpies by 0.05 eV per atom and volumes by 1.5% on average. Its competing phases and elements may have used any of our builds. Put on one zero, their energies agreed within 0.13 meV per atom in nine of ten, but about one magnetic run in fifty ended in another state."}, "notes": ["A learned potential took the relaxation's first steps, and DFT finished it. No distortion of lower symmetry was looked for, except any that an order of spins or orbitals brings, so the crystal may be unstable against one.", "The hull is built from a list of measured and predicted phases of these elements, in the same method. Most of those were relaxed by a learned potential and then loosely by DFT, which in a few left the potential's cell as it was.", "In our tests the cohesive energies of 22 transition metals missed by 0.4 eV per atom on average, and a compound carries its elements' errors in proportion.", "The states at the Fermi level are averaged over about 0.1 eV.", "Our list of phases has no other structure of this formula, so none was compared."], "structure": {"cell": {"a": 4.376, "c": 5.994}, "sites": [["Mg", "1a", 0, 0, 0], ["Zr", "1b", 0, 0, 0.5], ["Pd", "2d", "1/3", "2/3", 0.2368], ["Zn", "2d", "1/3", "2/3", 0.7608]], "relaxed_in": "r²SCAN", "before_relaxation": {"source": "a calculated one from the Alexandria database", "space_group": "P-3m1", "cell": {"a": 4.437, "c": 5.948}, "sites": [["Mg", "1a", 0, 0, 0], ["Zr", "1b", 0, 0, 0.5], ["Pd", "2d", "1/3", "2/3", 0.2304], ["Zn", "2d", "1/3", "2/3", 0.7478]]}}, "values": {"formation_energy_eV_per_atom": -0.491, "energy_above_hull_meV_per_atom": 97, "cohesive_energy_eV_per_atom": 3.58, "band_gap_eV": 0.0, "states_at_fermi_level_per_eV_per_atom": 0.65, "unenhanced_sommerfeld_coefficient_mJ_per_K2_per_mol_of_atoms": 1.54, "density_g_per_cm3": 7.67, "volume_Å3_per_atom": 16.57, "magnetic_order": "none", "dimensions_of_bonding": 3, "is_polar": false, "nearest_neighbours_Å": {"Pd–Zn": 2.53, "Mg–Pd": 2.9, "Zr–Zn": 2.97}, "neighbours": {"Mg": "6 Pd at 2.90 Å, 6 Zn at 2.90 Å and 2 Zr at 3.00 Å", "Zr": "6 Zn at 2.97 Å, 6 Pd at 2.98 Å and 2 Mg at 3.00 Å", "Pd": "5 Zn (3 at 2.53, 1 at 2.85 and 1 at 3.14 Å), 3 Mg at 2.90 Å and 3 Zr at 2.98 Å", "Zn": "5 Pd (3 at 2.53, 1 at 2.85 and 1 at 3.14 Å), 3 Mg at 2.90 Å and 3 Zr at 2.97 Å"}, "shortest_distances_of_other_pairs_Å": {"Pd–Pd": 3.8, "Zn–Zn": 3.82}, "lowest_mixture_of_other_formulas": [{"formula": "ZrZn2", "space_group": "Fd-3m", "share_of_atoms": 0.333, "formation_energy_eV_per_atom": -0.374, "structure_is_from": "the Materials Project"}, {"formula": "MgPd", "space_group": "Pm-3m", "share_of_atoms": 0.222, "formation_energy_eV_per_atom": -0.717, "structure_is_from": "the Materials Project"}, {"formula": "MgPd2Zn", "space_group": "P4/mmm", "share_of_atoms": 0.222, "formation_energy_eV_per_atom": -0.67, "structure_is_from": "OQMD"}, {"formula": "ZrPd2Zn", "space_group": "Pmmn", "share_of_atoms": 0.222, "formation_energy_eV_per_atom": -0.7, "structure_is_from": "OQMD"}], "energy_above_that_mixture_meV_per_atom": 97}, "notes_on_the_results": {"notes": ["The formation energy is relative to hcp Mg, ω-Zr (lower in r²SCAN than its usual form), fcc Pd (ferromagnetic in r²SCAN, unlike the real metal; the moments lower that metal by about 10 meV per Pd atom) and hcp Zn.", "No lower state came from starting with parallel or opposed spins."]}, "run_times": {"relaxation_and_ground_state": ["The learned potential PET-MAD, first guess at the structure, which DFT may not use (6 atoms): 14 s on 4 vCPUs (AMD EPYC).", "r²SCAN single point, 7 runs: from 7 s (6 atoms, 384 k-points, light settings) to 22 s (12 atoms, 192 k-points, spin-polarised, light settings) on 4 vCPUs, summing to 93 s.", "r²SCAN single point, 2 runs (12 atoms, 192 k-points, spin-polarised, light settings): 14 s each on 16 vCPUs (AMD EPYC).", "r²SCAN relaxation (6 atoms, 450 k-points, 6 steps): 18 s on 4 vCPUs (AMD EPYC).", "r²SCAN single point with band energies (6 atoms, 486 k-points, bands at 231 k-points): 14 s on 4 vCPUs (AMD EPYC).", "Together these used 17 vCPU-minutes."]}}